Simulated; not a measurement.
{"property": "XPS core-level shifts at a defect", "host": "germanium", "formula": "Ge", "space_group": "Fd-3m", "defect": "Ga on a site of Ge next to a vacancy of Ge", "symbol": "Ga_Ge–v_Ge(-1)", "charge": -1, "series": ["Core-level shifts of Ga in germanium", "Core-level shifts of the host's atoms around a guest on a site of Ge next to a vacancy of Ge in germanium"], "method": "Every value is calculated by DFT, and not measured, in the plane-wave PAW program VASP 6.6.1. The cell has 216 sites, on the measured lattice (at 298 K, doi:10.1107/S0021889875010965), with one mean-value k-point, a cutoff of 410 eV, a finer grid for the density than usual and the PAW files Ga_d_GW and Ge_GW. The Ge that gets a hole has Ge_d_GW instead, whose d shell is in the valence, both with the hole and without, but not in the relaxation or the table of atoms. The start is the lowest state of this charge in an earlier search of many sites, shapes and spins, in r²SCAN and HSE06. Its relaxation is in the meta-GGA r²SCAN, as a closed shell. That state's bonds, charges and core levels are used to choose at most three atoms, within 5.5 Å of the defect. On that structure, r²SCAN, the screened hybrid HSE06 and the GGA PBEsol give each one's binding energy as the difference of two total energies (ΔSCF), without and with a whole core hole. Its electron leaves the cell, the valence electrons relax, and the atoms and the other core electrons are held. The hole has no spin, and there is no spin–orbit coupling. Such an energy holds a constant of the PAW file, so only its shift is given, from a reference in the same supercell. Our own code aligns each cell with the perfect one by its far atoms' core levels, and takes out the potential of a charged defect's images, as Kumagai and Oba's point charges (Phys. Rev. B 89, 195205) in the crystal's calculated static permittivity. Bader charges are from critic2, with the smooth valence density summed in the whole density's basins, so they can differ from all-electron ones. The warm-ups start from neutral atoms' density, which in a charged cell draws a harmless warning from VASP's mixer (BRMIX).", "definitions": "A positive shift is to a higher binding energy. It's that between two peaks of one sample, with one Fermi level, in the limit of few defects. A defect that moves the Fermi level also moves all the peaks together, which isn't counted. A charged defect's own potential is counted, with no screening by free carriers or by a nearby defect of the other sign. The initial-state part is from the Kohn–Sham core level in the ground state, and the screening part is the rest, which is negative where the electrons screen the hole better than at the reference. The final state is the one that an SCF with a closed shell reached, and there are no satellites, widths or intensities. Few atoms lie beside a dilute defect, so a shift doesn't show that its peak could be seen. A small v is a vacancy.", "lab_check": "This method missed its lab check, whose mark was a mean miss of 25%. On 36 shifts of a host's atom with one or two known bonds changed, r²SCAN's mean miss was 0.63 eV, or 56% of the measured shifts' mean size (59% in HSE06 and 52% in PBEsol). Of the 34 that were measured at 0.3 eV or more, it gave 33 the right sign and 1 almost no shift, but it gave the smaller shift of Si–H in silicon the wrong sign. All are lines of O, C, Si, Ge or As, so no metal's line was checked, and none was measured at a lone defect in a bulk crystal. They are of the same bond at a surface, at an interface or in a film, where its strain, screening and charge differ. Our shift was too large in 13 of the 14 where our defect was charged (mostly O–H), and too small in 15 of the 22 where it was neutral. On 6 shifts between two forms of a guest, mostly in heavily doped or implanted samples, r²SCAN's mean miss was 2.55 eV (89%), with every sign right. Most of that miss is from two shifts in SiO₂ between forms of opposite charge, which it made about 2.5 times too large.", "known_error": "In our tests in r²SCAN, a cell about twice as large moved 35 shifts at 16 charged defects by a mean 0.02 eV (1.5% of their mean size) and at most 0.08, and 12 shifts at 6 neutral ones by a mean 0.04 eV (6%) and at most 0.15, at a deep defect in silicon. A cutoff of 600 eV with harder PAW files for the light elements moved 20 shifts by a mean 0.01 eV (0.7%). Like atoms' core levels in the perfect cells differ by up to 0.04 eV, and mostly by under 0.01, so a shift of under 0.1 eV means little. Searching 61 defects again, with three times the random moves, found a lower state at 7 of their 183 stable charges (4%).", "notes": ["In the search for starts, another spin was too close to this closed shell to tell which is lower.", "With one k-point, atoms that should be alike beside a deep defect in silicon can differ in their places and shifts, and the most shifted of them is the one given. This host's narrow gap probably gives it the same error."], "lines": [{"line": "Ga 2p", "atom": "Ga1", "which": "the defect's own Ga", "neighbours_in_r²SCAN": "3 Ge at 2.42 Å", "Bader_charge_in_r²SCAN_e": 0.36, "against": "the line of Ga_Ge(-1) in the same crystal", "note": "With the hole the far atoms feel only part of the charge that they do of a hole in the perfect crystal (60% in r²SCAN, 69% in HSE06 and 55% in PBEsol). So some charge may have fallen towards that hole, or another final state may lie close by, and this shift is less sure.", "shift_eV": {"r²SCAN": 0.49, "HSE06": 0.64, "PBEsol": 0.36}, "agreement_between_methods": "The three methods agree on the sign. They span 0.28 eV, or 56% of their mean size.", "parts_in_r²SCAN_eV": {"initial_state": 0.6, "screening": -0.11}, "alignment_and_images_included_in_r²SCAN_eV": -0.06, "reference_sites_in_r²SCAN": [{"neighbours": "4 Ge at 2.42 to 2.43 Å", "Bader_charge_e": 0.34}]}, {"line": "Ge 2p", "atom": "Ge5", "which": "the Ge whose bonds the defect changes most, or one of several such, which is on or near a site of its own, 2.4 Å from the nearest part of the defect", "neighbours_in_r²SCAN": "1 Ga at 2.42 Å and 3 Ge at 2.44 to 2.47 Å", "Bader_charge_in_r²SCAN_e": -0.11, "against": "the line of Ge in the perfect crystal", "shift_eV": {"r²SCAN": -0.43, "HSE06": -0.42, "PBEsol": -0.41}, "agreement_between_methods": "The three methods agree on the sign. They span 0.02 eV, or 5% of their mean size.", "parts_in_r²SCAN_eV": {"initial_state": -0.39, "screening": -0.04}, "alignment_and_images_included_in_r²SCAN_eV": -0.21, "reference_sites_in_r²SCAN": [{"neighbours": "4 Ge at 2.45 Å", "Bader_charge_e": 0.0}]}, {"line": "Ge 2p", "atom": "Ge2", "which": "of the Ge at and around the defect, the one with the largest initial-state shift, which is on or near a site of its own, 2.0 Å from the nearest part of the defect", "neighbours_in_r²SCAN": "3 Ge at 2.51 Å", "Bader_charge_in_r²SCAN_e": 0.0, "against": "the line of Ge in the perfect crystal", "note": "With the hole the far atoms feel only part of the charge that they do of a hole in the perfect crystal (73% in PBEsol). So some charge may have fallen towards that hole, or another final state may lie close by, and this shift is less sure.", "shift_eV": {"r²SCAN": -0.94, "HSE06": -0.92, "PBEsol": -0.83}, "agreement_between_methods": "The three methods agree on the sign. They span 0.11 eV, or 12% of their mean size.", "parts_in_r²SCAN_eV": {"initial_state": -0.91, "screening": -0.03}, "alignment_and_images_included_in_r²SCAN_eV": -0.21, "reference_sites_in_r²SCAN": [{"neighbours": "4 Ge at 2.45 Å", "Bader_charge_e": 0.0}]}], "structure_in_r²SCAN": {"shape": "One Ga lies on a 4-fold site of Ge, with 3 Ge at 2.42 Å. A 4-fold site of Ge is empty, 2.60 Å from the Ga.", "largest_force_eV_per_Å": 0.03, "triplet_above_the_closed_shell_at_this_structure_and_k_point_eV": 0.31, "references": {"Ga_Ge(-1)": "One Ga lies on a 4-fold site of Ge, with 4 Ge at 2.42 to 2.43 Å."}, "primitive_cell_Å": ["0.0000 2.8289 -2.8289", "-2.8285 -2.8288 0.0000", "0.0000 2.8289 2.8289"], "supercell_matrix": [[3, 6, 3], [3, 0, 3], [3, 0, -3]], "nearest_image_Å": 17}, "run_times": ["r²SCAN relaxation in VASP, with core levels and a triplet's single point, 2 runs (215 to 216 atoms): 1,368 to 2,171 s each on 16 vCPUs (AMD EPYC).", "r²SCAN relaxation of the perfect cell in VASP, with core levels (216 atoms): 403 s on 16 vCPUs (AMD EPYC).", "r²SCAN single point in VASP, and its Bader charges in critic2, 3 runs (215 to 216 atoms): 720 to 1,285 s each on 16 vCPUs (AMD EPYC).", "r²SCAN single points without a core hole and with each, in VASP, from a semilocal warm-up, 5 runs (215 to 216 atoms): 688 to 1,201 s each on 16 vCPUs (AMD EPYC, Intel Xeon).", "HSE06 single point without a core hole, in VASP, from a semilocal warm-up, 6 runs (215 to 216 atoms): 1,335 to 2,357 s each on 16 vCPUs (AMD EPYC, Intel Xeon).", "HSE06 single point with a core hole, in VASP, from a semilocal warm-up, 5 runs (215 to 216 atoms): 1,761 to 2,578 s each on 16 vCPUs (AMD EPYC, Intel Xeon).", "PBEsol single points without a core hole and with each, in VASP, from a semilocal warm-up, 5 runs (215 to 216 atoms): 344 to 578 s each on 16 vCPUs (AMD EPYC).", "PBEsol single point without a core hole, in VASP, from a semilocal warm-up (216 atoms): 180 s on 16 vCPUs (AMD EPYC)."]}